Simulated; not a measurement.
{"formula": "EuOs4Sb12", "space_group": "Im-3", "property": "relaxed structure and ground state", "method": {"name": "r²SCAN", "program": "dft", "spin_orbit_shift_from": {"band gap": "r²SCAN+SOC", "formation energy": "r²SCAN+SOC"}, "in_general": "The crystal is relaxed with density functional theory in a plane-wave PAW code, using r²SCAN, a meta-GGA functional, with spin. DFT starts from a learned potential's guess (PET-MAD or PET-OMat) where that lies near the starting structure, and from the starting structure too where the guess goes far. A few collinear magnetic orders are tried wherever a moment survives, and the relaxation keeps the starting symmetry unless such an order lowers it. All this is at 0 K, for perfectly ordered crystals, without zero-point energy, spin–orbit coupling, a Hubbard U or long-range dispersion forces.", "caveats": ["r²SCAN puts Eu's filled 4f levels too high, which narrows the gap of a compound of divalent Eu or closes it, and its volume can be 5% too small. It also binds trivalent Eu too weakly, by about 0.6 eV for each Eu atom beyond its usual error, in our test against measurement."]}, "notes": ["r²SCAN puts Eu's filled 4f levels too high, which narrows the gap of a compound of divalent Eu or closes it, and its volume can be 5% too small. It also binds trivalent Eu too weakly, by about 0.6 eV for each Eu atom beyond its usual error, in our test against measurement."], "values": {"volume_Å3_per_atom": 24.21, "density_g_per_cm3": 9.58, "formation_energy_eV_per_atom": -0.208, "cohesive_energy_eV_per_atom": 4.04, "band_gap_eV": 0.0, "formation_energy_with_spin_orbit_eV_per_atom": -0.205, "band_gap_with_spin_orbit_eV": 0.0, "magnetic_order": "ferromagnetic", "net_spin_moment_μB_per_formula_unit": 5.72, "largest_atomic_spin_moment_μB": 6.86}, "structure": {"cell": {"a": 9.372}, "sites": [["Eu", "2a", 0, 0, 0], ["Os", "8c", 0.25, 0.25, 0.25], ["Sb", "24g", 0, 0.1567, 0.3406]], "relaxed_in": "r²SCAN", "starting_structure": "a calculated one from the Materials Project", "before_relaxation": {"space_group": "Im-3", "cell": {"a": 9.659}, "sites": [["Eu", "2a", 0, 0, 0], ["Os", "8c", 0.25, 0.25, 0.25], ["Sb", "24g", 0, 0.1569, 0.3396]]}}, "notes_on_the_results": {"notes": ["Relaxed EuOs₄Sb₁₂: space group Im-3, 17 atoms in the primitive cell, 24.21 Å³ per atom, 9.58 g/cm³", "Neighbours: Eu has 12 Sb at 3.51 Å [distorted icosahedron]. Os has 6 Sb at 2.64 Å [octahedron, angles 84 to 96°]. Sb has 2 Os at 2.64 Å (125° apart), 2 Sb at 2.94 and 2.99 Å and 1 Eu at 3.51 Å.", "Formation energy: −0.208 eV per atom, from distorted bcc Eu (space group Cmme, antiferromagnetic in r²SCAN), hcp Os (space group P6_3/mmc) and rhombohedral Sb (space group R-3m).", "Magnetism: ferromagnetic, with a net moment of 5.72 μB per formula unit (μ₀M = 0.162 T). The moments within atomic spheres, whose radii are about 0.4 of each atom's shortest bond and so grow with it, are Eu 6.86, Os −0.14 μB.", "This is the lowest state found from four collinear starts. On the structure relaxed from parallel spins, rougher runs with fewer k-points give the states these energies in meV per Eu, by the share of Eu–Eu pairs that are opposed: parallel, 0; 1/4 at 8.12 Å, +15.8; all at 8.12 Å, +23; half at 8.12 Å, +25. With each relaxed and with the full k-points, the best other state of short period lies 25 meV per Eu higher. An order that turns over less often, as with two layers up and two down, or unevenly, as with one spin in four, lies closer to parallel spins, at +16.5 meV per Eu with the full k-points, but isn't counted as the best other state.", "Band gap (r²SCAN): none, so it is a metal. Its Fermi level lies about 0.8 eV below a gap of about 0.5 eV, with 2 holes between them for every 17 atoms. The density of states at the Fermi level, averaged over about 0.1 eV, is 0.77 per eV per atom. Its spin polarisation is 40%, in favour of the majority spin.", "In r²SCAN it is a metal with spin–orbit coupling and without it. The coupling raises the density of states at the Fermi level by 0.04 per eV per atom, to 0.81.", "Spin moments in μB with the coupling (and without it, on the same k-mesh), given without their signs, and started from the ground state's own along c: Eu 6.83 (6.86), Os 0.10 (0.15), net 6.09 (5.56) per formula unit. Orbital moments aren't counted.", "In r²SCAN the coupling raises the formation energy by 0.003 eV per atom, to −0.205."]}, "run_times": {"this_calculation": ["r²SCAN single point, 2 runs (17 atoms, spin-polarised): 14 s (3×3×3 k-mesh) and 28 s (108 k-points, light settings) on 4 vCPUs (Intel Xeon).", "r²SCAN single point, 9 runs (spin-polarised): from 9 s (17 atoms, 5×5×5 k-mesh, light settings) to 3.3 min (68 atoms, 64 k-points) on 16 vCPUs, summing to 8.0 min.", "r²SCAN relaxation, 2 runs (spin-polarised): 24 s (17 atoms, 5×5×5 k-mesh, 5 steps) and 52 s (34 atoms, 54 k-points, 3 steps) on 16 vCPUs.", "r²SCAN single point with band energies (17 atoms, 256 k-points, bands at 35 k-points, spin-polarised): 17 s on 16 vCPUs (AMD EPYC).", "r²SCAN single point with density of states (17 atoms, 4×4×4 k-mesh, 8×8×8 k-mesh for the density of states, spin-polarised): 27 s on 16 vCPUs (Intel Xeon).", "r²SCAN+SOC single point with density of states (17 atoms, 4×4×4 k-mesh, 8×8×8 k-mesh for the density of states): 9.9 min on 16 vCPUs (AMD EPYC).", "Together these used 5.3 vCPU-hours."]}}